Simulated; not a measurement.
{"subject": "A step of wet etching: the Si–N bond of Si(OPO(OH)₂)(OH)₂–NHSiH₃, attacked in water by HF₂⁻ with NH₄⁺, with 3 further water molecules", "context": "The cluster is a free molecule that stands for one site of nitride in phosphoric acid, with no lattice to hold it. The etchant is met in buffered HF. Clusters and etchants are crossed systematically, so this needn't be a workable etch, and one step's rate isn't a film's etch rate.", "cluster_smiles": "O=P(O)(O)O[Si:1](O)(O)[NH:2][SiH3]", "etchant_smiles": "[F-:3].F.[NH4+]", "numbered_atoms": "1 is the centre, 2 leaves it, and 3 or an atom like it attacks. Protons on N, O, S and halogens are free to move, so the names are of the starting forms.", "total_charge": 0, "method": {"search": "A learned potential (OrbMol-v2), with a correction for the solvent that we fitted to DFT, searched at random for the complexes, intermediates and saddles, with protons passing directly or by way of the other molecules. It kept only paths on which the named etchant breaks the named bond, though a water may bind the centre too, and which leave the cluster's other bonds whole. So an attack by another of the molecules, on another bond or on a capping group may be faster. Most of that search ran on a quicker network that we taught to copy the potential, which then refined the lowest. All structures are closed shells, so no path by way of radicals, or of the solid's own electrons and holes, was searched.", "structures_and_vibrations": "B3LYP-D4 in PySCF, in a C-PCM continuum of water with SMD's radii (but at least 2 Å for metals), then converged the lowest candidates, followed each saddle downhill to both its ends by relaxations in short steps, and gave the vibrations, by differences of its forces. Its basis is def2-SVP on H to F, and def2-TZVP on heavier atoms without the main groups' f functions, with diffuse functions on N, chalcogens and halogens. Every structure, vibration and energy here is from DFT or beyond. ", "energies": "Final energies are single points by PySCF, in the def2-TZVPD basis with density fitting, in SMD's continuum of water at 25 °C, with SMD18's radii for Br and I and at least 2 Å for each metal. Elements past Kr have def2's scalar-relativistic core potentials, and there is no other relativity, no spin–orbit coupling and no counterpoise correction. The second continuum is C-PCM, with 1.2 times the van der Waals radii (1.32 Å for H, and at least 2.4 Å for metals) and no surface tensions. The values in a vacuum are on the same structures. There most ions with two or more negative charges don't bind their last electrons, which only the basis holds in. CCSD(T) is a composite estimate of its basis limit in a vacuum, with ωB97M-V's solvation energy added: Hartree–Fock in quadruple zeta, MP2's correlation extrapolated from triple and quadruple zeta (both by PySCF), and Psi4's DLPNO-CCSD(T) less its local MP2 in triple zeta, with its normal cut-offs, but for a tight one on pairs and looser ones on triples. The bases are jun-cc-pV(n+d)Z for H, B to F and Al to Cl, cc-pwCVnZ for the d block, and aug-cc-pwCVnZ less its highest diffuse shell for the heavier p block, with core potentials from Cu on. The d block's outer cores and the heavier p block's d shells are correlated, and other cores are frozen. On 14 small reactions of ours, the local approximation was 0.014 eV (0.6% of their mean size) from canonical CCSD(T) on average, and at most 0.04 eV (3%), and bound every complex a little too weakly.", "charges_and_bond_orders": "Charges, Wiberg's bond orders (both in intrinsic atomic orbitals) and frontier levels are ωB97M-V's in SMD. Atoms are numbered by their lines in that point's own structure, and angles are in degrees.", "free_energies": "A free energy adds to each method's energy the zero-point and thermal terms of a rigid rotor and harmonic oscillator, with Grimme's free-rotor entropy for soft modes, at 1 mol/L. Each state is the lowest arrangement that was found for it, with no symmetry number or entropy of conformers, so values are for one bond. Changes of conformer and of hydrogen bonds, the moves of protons away from an intermediate's centre or within the reactants' and products' complexes, and a metal's uptake of water are all taken to be fast.", "barriers_and_rates": "The barrier is the largest rise in free energy along the path, from the separate reactants, their complex, or any intermediate that is reached before that rise's top. B3LYP-D4, with estimated thermal terms, judges which minima off the path are so reached. But where such a minimum seemed deep enough to raise the barrier, and its way in lay within about 30 kJ/mol of that top, ωB97M-V at 25 °C settles it for all methods. Every method's barrier is along the path that is lowest by ωB97M-V, which needn't be its own lowest. Rates are Eyring's, with no tunnelling or recrossing. The continuum is that of pure water at 25 °C at every temperature, which is a rough stand-in for a hot or concentrated bath, and its own entropy is counted in the energy. Bringing molecules together costs a gas's entropy here, so a barrier from the separate reactants probably grows too fast with temperature, by roughly 15 kJ/mol in 100 K, and these rates give no reliable activation energy."}, "known_errors": "These calculations missed their check against measurements, in every method. On 31 measured rates of molecules in water, ωB97M-V's barriers are 13 kJ/mol (17%) off on average, which is over a hundredfold in rate. It orders 49 of 53 clearly different pairs of molecules' rates rightly, but its differences are about as far off as the measured ones are large. Against 19 etch rates of Si, Ge and their compounds, each taken as one site's barrier, it's 27 kJ/mol (30%) off, and orders only 16 of 21 clear pairs rightly, so it doesn't predict selectivities. Its 22 activation energies are 30 kJ/mol (51%) too low on average. No molecule tested an oxidation, fluoride's attack on Si, or any bond of Si or Ge but Si–O, and nothing tested HfO₂, ZrO₂, a low-k film or any III–V compound but AlN. For Si–N bonds, ωB97M-V's barriers are 38 kJ/mol (40%) too low on average against six etch rates of silicon nitride, and they wrongly make it faster than silica in dilute HF. In our own tests, three new searches in place of the one, with an earlier and less thorough way of following them up, moved 102 barriers by 4 kJ/mol (6%) on average, 13 of them by over 10, and by at most 26. Converging and vibrating the structures again in a triple-zeta basis on every atom moved 21 smaller cases' barriers by 1.2 kJ/mol (1.4%) on average, and by at most 4. The forces leave out the grid's response. Adding it, on a finer grid, moved 34 structures' free energies by 0.3 kJ/mol on average (0.4% of a typical barrier), and by at most 3.", "separate_reactants": {"about": "The zero of every level is the cluster alone at 1 mol/L, and the etchant together with its waters at 1 mol/L, each in the continuum. That leaves out the coming together of HF₂⁻ and NH₄⁺ from a dilute bath, whose free energy is +11 kJ/mol by ωB97M-V at 1 mol/L, from three waters round each.", "cluster": {"centre": "Si6", "centre's_charge": 1.92, "centre's_neighbours": [{"atoms": "Si6–N9", "group": "NH(Si), which leaves", "length_ang": 1.685, "bond_order": 0.82, "charge": -1.21, "hydrogen_bonds_accepted": 0}, {"atoms": "Si6–O5", "group": "O(P)", "length_ang": 1.676, "bond_order": 0.62, "charge": -0.97, "hydrogen_bonds_accepted": 0, "angle_from_the_leaving_atom": 114}, {"atoms": "Si6–O7", "group": "OH", "length_ang": 1.639, "bond_order": 0.74, "charge": -0.89, "hydrogen_bonds_accepted": 1, "angle_from_the_leaving_atom": 113}, {"atoms": "Si6–O8", "group": "OH", "length_ang": 1.624, "bond_order": 0.79, "charge": -0.9, "hydrogen_bonds_accepted": 0, "angle_from_the_leaving_atom": 107}], "highest_filled_eV": -10.214, "lowest_empty_eV": 0.597}, "etchant_with_its_waters": {"molecules": "HF₂⁻ + NH₄⁺ + 3 H₂O", "highest_filled_eV": -11.541}}, "mechanism": "associative: the centre takes a new group, and the bond breaks afterwards", "lowest_path_found": [{"point": "the reactants' complex", "molecules": "Si₂H₈PNO₆ + 2 F⁻ + NH₄⁺ + H₃O⁺ + 2 H₂O", "free_energy_at_25_C_kJ_per_mol": {"PBE0-D3(BJ)": -11.5, "r²SCAN-D4": -17.5, "LC-ωPBE-D3(BJ)": -2.2, "ωB97M-V in C-PCM": 15.1}, "energy_without_thermal_terms_by_ωB97M-V_kJ_per_mol": -72.4, "centre": "Si6", "centre's_charge": 1.91, "centre's_neighbours": [{"atoms": "Si6–N9", "group": "NH₂(Si), which leaves", "length_ang": 1.808, "bond_order": 0.58, "charge": -0.97, "hydrogen_bonds_accepted": 0}, {"atoms": "Si6–O5", "group": "O(P)", "length_ang": 1.624, "bond_order": 0.71, "charge": -0.99, "hydrogen_bonds_accepted": 0, "angle_from_the_leaving_atom": 103}, {"atoms": "Si6–O7", "group": "OH", "length_ang": 1.604, "bond_order": 0.85, "charge": -0.93, "hydrogen_bonds_accepted": 0, "angle_from_the_leaving_atom": 105}, {"atoms": "Si6–O8", "group": "OH", "length_ang": 1.61, "bond_order": 0.82, "charge": -0.93, "hydrogen_bonds_accepted": 0, "angle_from_the_leaving_atom": 107}]}, {"point": "saddle 1", "what": "Between the two ends of its descents, Si6–F12 forms and H25 moves from O16 to F11.", "unstable_mode_per_cm": "160i", "that_mode_mostly_changes": ["Si6–F12"], "free_energy_at_25_C_kJ_per_mol": {"ωB97M-V": 19.6, "PBE0-D3(BJ)": 10.4, "r²SCAN-D4": 0.6, "LC-ωPBE-D3(BJ)": 15.9, "ωB97M-V in C-PCM": 29.0}, "energy_without_thermal_terms_by_ωB97M-V_kJ_per_mol": -65.2, "centre": "Si6", "centre's_charge": 1.9, "centre's_neighbours": [{"atoms": "Si6–N9", "group": "NH₂(Si), which leaves", "length_ang": 1.855, "bond_order": 0.52, "charge": -0.96, "hydrogen_bonds_accepted": 0}, {"atoms": "Si6–O5", "group": "O(P)", "length_ang": 1.616, "bond_order": 0.7, "charge": -0.98, "hydrogen_bonds_accepted": 0, "angle_from_the_leaving_atom": 98}, {"atoms": "Si6–O7", "group": "OH", "length_ang": 1.603, "bond_order": 0.84, "charge": -0.92, "hydrogen_bonds_accepted": 0, "angle_from_the_leaving_atom": 100}, {"atoms": "Si6–O8", "group": "OH", "length_ang": 1.629, "bond_order": 0.78, "charge": -0.9, "hydrogen_bonds_accepted": 0, "angle_from_the_leaving_atom": 96}, {"atoms": "Si6–F12", "group": "F", "length_ang": 2.392, "bond_order": 0.16, "charge": -0.64, "hydrogen_bonds_accepted": 2, "angle_from_the_leaving_atom": 173}], "other_changing_bonds": [{"atoms": "F11–H25", "length_ang": 1.415, "bond_order": 0.21}, {"atoms": "O16–H25", "length_ang": 1.042, "bond_order": 0.62}]}, {"point": "intermediate 1", "what": "an adduct", "molecules": "Si₂H₈PNO₆F⁻ + HF + NH₄⁺ + 3 H₂O", "free_energy_at_25_C_kJ_per_mol": {"ωB97M-V": -41.7, "PBE0-D3(BJ)": -43.5, "r²SCAN-D4": -50.7, "LC-ωPBE-D3(BJ)": -40.1, "ωB97M-V in C-PCM": -35.9}, "energy_without_thermal_terms_by_ωB97M-V_kJ_per_mol": -125.4, "centre": "Si6", "centre's_charge": 1.9, "centre's_neighbours": [{"atoms": "Si6–N9", "group": "NH₂(Si), which leaves", "length_ang": 1.972, "bond_order": 0.42, "charge": -0.94, "hydrogen_bonds_accepted": 0}, {"atoms": "Si6–O5", "group": "O(P)", "length_ang": 1.668, "bond_order": 0.63, "charge": -0.99, "hydrogen_bonds_accepted": 0, "angle_from_the_leaving_atom": 89}, {"atoms": "Si6–O7", "group": "OH", "length_ang": 1.656, "bond_order": 0.73, "charge": -0.91, "hydrogen_bonds_accepted": 1, "angle_from_the_leaving_atom": 88}, {"atoms": "Si6–O8", "group": "OH", "length_ang": 1.662, "bond_order": 0.72, "charge": -0.9, "hydrogen_bonds_accepted": 0, "angle_from_the_leaving_atom": 86}, {"atoms": "Si6–F12", "group": "F", "length_ang": 1.722, "bond_order": 0.49, "charge": -0.61, "hydrogen_bonds_accepted": 1, "angle_from_the_leaving_atom": 177}]}, {"point": "saddle 2", "what": "Between the two ends of its descents, Si6–N9 breaks.", "unstable_mode_per_cm": "145i", "that_mode_mostly_changes": ["Si6–N9"], "free_energy_at_25_C_kJ_per_mol": {"ωB97M-V": -28.8, "PBE0-D3(BJ)": -28.8, "r²SCAN-D4": -37.4, "LC-ωPBE-D3(BJ)": -23.0, "ωB97M-V in C-PCM": -22.0}, "energy_without_thermal_terms_by_ωB97M-V_kJ_per_mol": -102.1, "centre": "Si6", "centre's_charge": 1.95, "centre's_neighbours": [{"atoms": "Si6–N9", "group": "NH₂(Si), which leaves", "length_ang": 2.522, "bond_order": 0.18, "charge": -0.99, "hydrogen_bonds_accepted": 0}, {"atoms": "Si6–O5", "group": "O(P)", "length_ang": 1.644, "bond_order": 0.67, "charge": -0.98, "hydrogen_bonds_accepted": 0, "angle_from_the_leaving_atom": 80}, {"atoms": "Si6–O7", "group": "OH", "length_ang": 1.631, "bond_order": 0.78, "charge": -0.89, "hydrogen_bonds_accepted": 0, "angle_from_the_leaving_atom": 83}, {"atoms": "Si6–O8", "group": "OH", "length_ang": 1.633, "bond_order": 0.75, "charge": -0.9, "hydrogen_bonds_accepted": 1, "angle_from_the_leaving_atom": 80}, {"atoms": "Si6–F12", "group": "F", "length_ang": 1.64, "bond_order": 0.58, "charge": -0.61, "hydrogen_bonds_accepted": 0, "angle_from_the_leaving_atom": 179}]}, {"point": "the products' complex", "molecules": "SiH₃PO₆F₂²⁻ + SiH₆N⁺ + NH₄⁺ + 3 H₂O", "free_energy_at_25_C_kJ_per_mol": {"ωB97M-V": -87.3, "PBE0-D3(BJ)": -83.9, "r²SCAN-D4": -97.3, "LC-ωPBE-D3(BJ)": -82.5, "ωB97M-V in C-PCM": -76.0}, "energy_without_thermal_terms_by_ωB97M-V_kJ_per_mol": -174.7, "centre": "Si6", "centre's_charge": 1.94, "centre's_neighbours": [{"atoms": "Si6–N9", "group": "NH₃(Si), which leaves", "length_ang": 4.302, "bond_order": 0, "charge": -0.8, "hydrogen_bonds_accepted": 0}, {"atoms": "Si6–O5", "group": "O(P)", "length_ang": 1.67, "bond_order": 0.63, "charge": -0.99, "hydrogen_bonds_accepted": 0}, {"atoms": "Si6–O7", "group": "OH", "length_ang": 1.671, "bond_order": 0.7, "charge": -0.88, "hydrogen_bonds_accepted": 1}, {"atoms": "Si6–O8", "group": "OH", "length_ang": 1.674, "bond_order": 0.7, "charge": -0.89, "hydrogen_bonds_accepted": 1}, {"atoms": "Si6–F11", "group": "F", "length_ang": 1.709, "bond_order": 0.48, "charge": -0.62, "hydrogen_bonds_accepted": 1}, {"atoms": "Si6–F12", "group": "F", "length_ang": 1.741, "bond_order": 0.47, "charge": -0.63, "hydrogen_bonds_accepted": 1}]}], "barrier": {"at_25_C_kJ_per_mol": {"ωB97M-V": 19.6, "PBE0-D3(BJ)": 21.9, "r²SCAN-D4": 18.1, "LC-ωPBE-D3(BJ)": 18.0, "ωB97M-V in C-PCM": 29.0}, "range_over_the_methods_kJ_per_mol": 11.0, "that_range_as_percent_of_ωB97M-V's_barrier": 56, "by_ωB97M-V_it_runs": "from the separate reactants to saddle 1", "its_parts_by_ωB97M-V_kJ_per_mol": {"energy_in_a_vacuum": -83.6, "the_continuum": 18.4, "zero_point_energy": 20.8, "thermal_enthalpy": -7.7, "minus_T_times_entropy": 71.6}, "the_same_rise_by_the_structures'_B3LYP-D4_kJ_per_mol": -0.6}, "rates": [{"celsius": 25, "barrier_by_ωB97M-V_kJ_per_mol": 19.6, "log10_of_the_rate_per_second_with_1_mol_per_L_of_etchant_with_its_parts_together": {"ωB97M-V": 9.4, "PBE0-D3(BJ)": 9.0, "r²SCAN-D4": 9.6, "LC-ωPBE-D3(BJ)": 9.6, "ωB97M-V in C-PCM": 7.7}}, {"celsius": 80, "barrier_by_ωB97M-V_kJ_per_mol": 32.7, "log10_of_the_rate_per_second_with_1_mol_per_L_of_etchant_with_its_parts_together": {"ωB97M-V": 8.0, "PBE0-D3(BJ)": 9.4, "r²SCAN-D4": 10.1, "LC-ωPBE-D3(BJ)": 8.6, "ωB97M-V in C-PCM": 6.6}}], "net_reaction": {"about": "That bond's reaction with the neutral reagent, between separate molecules in the continuum with no explicit water, each at 1 mol/L but for water, which is pure. Against eight measured equilibria, ωB97M-V's net reactions are 28 kJ/mol (109%) too favourable for the four in which HF replaces a borate's OH, and 6 (47%) off on average for the rest. Against the NBS tables (Wagman et al., J. Phys. Chem. Ref. Data 11, Suppl. 2, 1982), ωB97M-V in SMD hydrates a lone HF 14 kJ/mol (43%) too weakly, and a water 4 kJ/mol (16%) too strongly, which by itself makes the side with HF too high.", "smiles": "F + O=P(O)(O)O[Si](O)(O)N[SiH3] >> N[SiH3] + O=P(O)(O)O[Si](O)(O)F", "free_energy_at_25_C_kJ_per_mol": {"ωB97M-V": -62.4, "PBE0-D3(BJ)": -58.3, "r²SCAN-D4": -68.1, "LC-ωPBE-D3(BJ)": -56.4, "CCSD(T)": -63.2, "ωB97M-V in C-PCM": -62.5}, "energy_without_thermal_terms_by_ωB97M-V_kJ_per_mol": -48.9}, "other_saddles_or_held_points": {"about": "These are the structures' own B3LYP-D4 energies, with no thermal terms, above the reactants' complex. None is on the paths above.", "list": [{"between": ["an adduct", "an adduct"], "is_a_saddle": true, "energy_kJ_per_mol": -17.5, "changing_bonds_ang": ["O–H 1.33", "O–H 1.40", "O–H 1.11", "O–H 1.08"]}, {"between": ["the products' complex", "an adduct"], "is_a_saddle": true, "energy_kJ_per_mol": -1.0, "changing_bonds_ang": ["Si–N 2.97"]}, {"between": ["intermediate 1", "an adduct"], "is_a_saddle": true, "energy_kJ_per_mol": 17.0, "changing_bonds_ang": ["N–H 1.32", "O–H 1.20"]}, {"between": ["intermediate 1", "an adduct"], "is_a_saddle": true, "energy_kJ_per_mol": 19.3, "changing_bonds_ang": ["Si–F 2.40", "F–H 1.13", "O–H 1.23"]}, {"between": ["the reactants' complex", "an adduct"], "is_a_saddle": true, "energy_kJ_per_mol": 47.8, "changing_bonds_ang": ["Si–F 2.23"]}]}, "starts_in_the_search": 9906, "series": ["Si(OH)₂R–NHSiH₃, in which what changes is the group R on the centre", "Si(OPO(OH)₂)(OH)₂–NHSiH₃ with each etchant"], "structures_ang": {"the separate cluster": ["O -1.229 -2.379 0.938", "P -1.022 -1.959 -0.573", "O -1.813 -2.811 -1.470", "O 0.541 -1.938 -0.850", "O -1.355 -0.430 -0.660", "Si -0.827 0.918 0.184", "O -0.561 0.235 1.651", "O -2.023 2.013 0.113", "N 0.556 1.636 -0.457", "Si 2.231 1.179 -0.323", "H -0.925 -1.688 1.571", "H 0.982 -2.806 -0.837", "H -0.129 0.725 2.366", "H -2.939 1.748 0.288", "H 0.372 2.398 -1.115", "H 2.731 0.523 -1.558", "H 3.053 2.390 -0.082", "H 2.358 0.244 0.815"], "the reactants' complex": ["O -1.834 1.188 -1.818", "P -1.752 0.479 -0.505", "O -2.026 -1.011 -0.513", "O -2.682 1.210 0.543", "O -0.297 0.705 0.130", "Si 1.280 0.325 0.218", "O 1.743 -0.850 -0.770", "O 1.701 0.195 1.767", "N 2.101 1.805 -0.418", "Si 2.255 3.265 0.687", "F 0.960 -3.197 -0.288", "F -0.101 -1.115 2.978", "N -0.771 -2.712 -2.330", "O 0.448 2.497 -2.487", "O -2.253 0.415 2.994", "O -0.915 -2.592 1.195", "H -1.346 -2.023 -1.789", "H -2.559 0.883 1.497", "H 1.490 -1.813 -0.579", "H 1.038 -0.301 2.350", "H 1.532 2.097 -1.278", "H 2.620 4.389 -0.195", "H 0.927 3.435 1.302", "H 3.309 2.945 1.664", "H -0.103 -2.910 0.632", "H 3.031 1.557 -0.790", "H -0.035 -3.064 -1.675", "H -0.335 -2.251 -3.135", "H -1.357 -3.485 -2.660", "H -0.411 2.032 -2.305", "H 0.741 2.169 -3.351", "H -2.969 -0.132 3.351", "H -1.444 -0.162 3.020", "H -0.559 -2.006 1.983", "H -1.429 -1.965 0.574"], "saddle 1": ["O -1.882 1.123 -1.615", "P -1.854 0.241 -0.406", "O -2.011 -1.244 -0.664", "O -2.924 0.752 0.642", "O -0.481 0.459 0.369", "Si 1.048 0.380 0.884", "O 1.973 -0.833 0.388", "O 1.358 1.092 2.315", "N 1.735 1.743 -0.169", "Si 1.215 3.457 0.187", "F 1.267 -3.154 -0.376", "F 0.074 -1.162 2.432", "N 0.077 -1.932 -2.498", "O 0.636 0.941 -2.658", "O -2.319 -0.202 3.009", "O -0.798 -2.867 0.906", "H -0.843 -1.790 -2.036", "H -2.761 0.399 1.578", "H 1.687 -1.764 0.138", "H 1.062 0.572 3.080", "H 1.458 1.506 -1.156", "H 1.424 4.219 -1.060", "H -0.207 3.402 0.565", "H 2.076 3.943 1.280", "H 0.057 -3.097 0.357", "H 2.763 1.691 -0.166", "H 0.675 -2.457 -1.820", "H 0.475 -0.994 -2.692", "H -0.030 -2.458 -3.371", "H -0.312 1.107 -2.418", "H 0.802 1.447 -3.468", "H -2.233 0.498 3.674", "H -1.398 -0.542 2.860", "H -0.452 -2.201 1.628", "H -1.357 -2.274 0.282"], "intermediate 1": ["O -2.159 1.340 -1.406", "P -1.853 0.345 -0.329", "O -1.616 -1.080 -0.786", "O -3.041 0.383 0.734", "O -0.594 0.846 0.496", "Si 0.934 0.415 1.007", "O 1.672 -0.886 0.297", "O 1.692 1.464 2.050", "N 1.693 1.531 -0.430", "Si 1.624 3.320 -0.210", "F 0.920 -3.380 1.100", "F 0.324 -0.523 2.316", "N 0.613 -1.447 -2.358", "O 0.123 1.313 -2.943", "O -2.251 -1.206 2.770", "O -1.435 -3.089 0.883", "H -0.310 -1.472 -1.861", "H -2.865 -0.194 1.529", "H 1.464 -1.764 0.686", "H 1.548 1.281 2.990", "H 1.219 1.309 -1.325", "H 1.675 3.923 -1.562", "H 0.353 3.668 0.450", "H 2.799 3.740 0.575", "H -0.130 -3.266 1.027", "H 2.669 1.242 -0.567", "H 1.336 -1.402 -1.623", "H 0.634 -0.567 -2.901", "H 0.750 -2.260 -2.965", "H -0.754 1.416 -2.496", "H 0.213 2.069 -3.541", "H -2.604 -1.144 3.670", "H -1.320 -0.896 2.813", "H -1.794 -2.685 1.703", "H -1.527 -2.345 0.211"], "saddle 2": ["O 0.681 -3.126 0.228", "P 0.570 -1.961 1.157", "O -0.934 -1.456 1.145", "O 1.042 -2.189 2.581", "O 1.423 -0.758 0.543", "Si 1.381 0.875 0.361", "O 2.825 1.581 0.084", "O -0.003 1.491 -0.246", "N 1.624 0.189 -2.054", "Si 1.134 1.385 -3.243", "F 0.506 -0.804 4.442", "F 1.252 1.340 1.929", "N -1.948 -0.274 -1.388", "O -0.225 -2.321 -2.199", "O -1.739 2.423 1.520", "O -1.650 0.169 3.118", "H -1.222 -0.847 1.888", "H 0.751 -1.404 3.621", "H 3.253 1.481 -0.776", "H -1.287 0.419 -0.983", "H 2.593 -0.126 -2.157", "H -0.344 1.418 -3.279", "H 1.672 2.706 -2.843", "H 1.640 1.070 -4.605", "H -1.721 1.697 2.187", "H -2.484 0.153 -2.149", "H -2.586 -0.597 -0.654", "H 1.050 -0.661 -2.094", "H -1.394 -1.090 -1.746", "H -0.497 -3.056 -2.769", "H 0.106 -2.730 -1.358", "H -1.453 3.216 1.999", "H -0.618 1.917 0.425", "H -2.471 -0.086 3.566", "H -0.925 -0.043 3.749"], "the products' complex": ["O -0.417 2.578 -1.115", "P 0.458 1.723 -0.089", "O 1.783 1.418 -0.752", "O 0.535 2.419 1.241", "O -0.375 0.382 0.000", "Si -0.966 -0.810 1.009", "O -0.658 -2.383 0.541", "O -1.803 -0.391 2.397", "N 1.505 -0.687 -2.510", "Si -0.140 -0.735 -3.295", "F 0.459 -0.832 1.952", "F -2.453 -0.800 0.103", "N -0.129 1.477 3.699", "O -2.837 1.521 -1.378", "O 1.908 -2.693 -0.600", "O 2.994 -0.553 0.862", "H 2.421 -2.046 -0.063", "H 2.719 0.170 0.254", "H -1.321 -2.752 -0.062", "H 0.193 1.889 2.780", "H 1.635 0.153 -1.875", "H 0.034 -1.502 -4.544", "H -0.524 0.663 -3.554", "H -1.039 -1.415 -2.351", "H 1.016 -2.684 -0.186", "H 0.658 1.031 4.179", "H -0.525 2.206 4.301", "H 2.269 -0.657 -3.197", "H -0.848 0.763 3.470", "H -2.761 0.697 -0.852", "H 1.675 -1.526 -1.893", "H -1.361 2.248 -1.211", "H -2.752 -0.243 2.270", "H -3.563 2.017 -0.971", "H 2.211 -0.647 1.439"]}, "run_times": ["search by a learned potential (OrbMol-v2) plus a model of solvation (35 atoms): 1,154 s on 32 vCPUs (AMD EPYC).", "convergence of saddles, with the descents to their ends, by B3LYP-D4 in C-PCM water, in PySCF, 7 runs (35 atoms): 771 to 1,609 s each on 16 vCPUs (AMD EPYC).", "relaxation of the lowest candidates by B3LYP-D4 in C-PCM water, in PySCF, 4 runs (35 atoms): 313 to 780 s each on 16 vCPUs (AMD EPYC).", "vibrations by B3LYP-D4 in C-PCM water, in PySCF, 5 runs (35 atoms): 1,194 to 1,526 s each on 32 vCPUs (AMD EPYC).", "def2-TZVPD single points in PySCF, in four functionals in SMD water, and in ωB97M-V also in C-PCM and a vacuum, 8 runs (35 atoms): 1,061 to 1,563 s each on 8 vCPUs (AMD EPYC, Intel Xeon).", "search by a learned potential (OrbMol-v2) plus a model of solvation, 3 runs (13 to 18 atoms): 104 to 483 s each on 16 vCPUs (AMD EPYC, Intel Xeon).", "relaxation of the lowest candidates by B3LYP-D4 in C-PCM water, in PySCF (18 atoms): 240 s on 8 vCPUs (AMD EPYC).", "vibrations by B3LYP-D4 in C-PCM water, in PySCF, 3 runs (13 to 18 atoms): 157 to 286 s each on 16 vCPUs (AMD EPYC, Intel Xeon).", "relaxation of the lowest candidates by B3LYP-D4 in C-PCM water, in PySCF, 4 runs (2 to 17 atoms): 12 to 359 s each on 4 vCPUs (AMD EPYC).", "search by a learned potential (OrbMol-v2) plus a model of solvation, 2 runs (2 to 7 atoms): 11 to 22 s each on 4 vCPUs (AMD EPYC).", "vibrations by B3LYP-D4 in C-PCM water, in PySCF, 2 runs (2 to 7 atoms): 7 to 32 s each on 4 vCPUs (AMD EPYC).", "def2-TZVPD single points in PySCF, in four functionals in SMD water, and in ωB97M-V also in C-PCM and a vacuum, 5 runs (2 to 18 atoms): 11 to 383 s each on 4 vCPUs (AMD EPYC)."]}